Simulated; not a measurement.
{"formula": "Zr2ZnAl3", "space_group": "R-3m", "property": "electric field gradients and quadrupole couplings", "method": {"name": "r²SCAN", "program": "dft", "known_error": "In our tests on 74 crystals, 83 quadrupole couplings of various elements lay typically 10% from the measured ones, and within 25% four times in five, though small ones can be far off."}, "notes": ["The gradients are for atoms at rest. Vzz is the tensor's principal value of largest size. A coupling is the size of eQVzz/h, for the isotope's tabulated quadrupole moment Q (Stone, IAEA, INDC(NDS)-0833, 2021)."], "caution": "Some of these results are doubtful; see the notes after them.", "structure": {"cell": {"a": 5.307, "c": 12.748}, "sites": [["Zr", "6c", 0, 0, 0.3756], ["Zn", "3a", 0, 0, 0], ["Al", "9d", 0.5, 0, 0.5]], "relaxed_in": "r²SCAN", "starting_structure": "a calculated one from the Materials Project"}, "values": {"sites": {"Zr": {"Vzz_1e21_V_per_m2": -1.08, "asymmetry": 0.0, "isotope": "91Zr", "quadrupole_coupling_size_MHz": 4.61, "highest_NQR_line_MHz": 1.38}, "Zn": {"Vzz_1e21_V_per_m2": 1.99, "asymmetry": 0.0, "isotope": "67Zn", "quadrupole_coupling_size_MHz": 5.88, "highest_NQR_line_MHz": 1.77}, "Al": {"Vzz_1e21_V_per_m2": 1.05, "asymmetry": 0.22, "Vzz_axis": "at 32° to its shortest bond (to Zn)", "isotope": "27Al", "quadrupole_coupling_size_MHz": 3.71, "highest_NQR_line_MHz": 1.1}}}, "ground_state": {"method": "r²SCAN", "program": "dft", "energy_above_hull_meV_per_atom": 0, "magnetic_order": "none"}, "notes_on_the_results": {"notes": ["By Löwdin's projections, Al's p orbital along the axis of Vzz holds 0.79 electrons, and the two across it 0.90 each on average. These counts move charge from anions to cations, so they compare only between sites with like neighbours, and to about 0.03 electron. In our tests an imbalance of under 0.2 electron followed the gradient poorly.", "At Zr and Zn, a coarser mesh of k-points may change the gradient by up to a quarter, or by 0.04 × 10²¹ V/m² where it is small."]}, "run_times": {"this_property": ["r²SCAN single point with electric field gradients (6 atoms, 16×16×16 k-mesh): 10 s on 16 vCPUs (AMD EPYC).", "r²SCAN single point with electric field gradients (6 atoms, 12×12×12 k-mesh): 12 s on 4 vCPUs (AMD EPYC).", "r²SCAN single point (6 atoms, 1,024 k-points): 11 s on 4 vCPUs (AMD EPYC).", "Together these used 4.2 vCPU-minutes."]}}